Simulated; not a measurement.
{"formula": "NbON", "space_group": "P1", "property": "refractive index and optical absorption", "method": {"name": "r²SCAN by independent particles, moved to HSE06's gap, without excitons, local fields, phonons or spin–orbit coupling", "program": "dft", "known_error": "In our tests on 54 crystals with direct gaps over 1.2 eV, it missed the refractive index measured below the gap by 3% on average, while Abbe numbers were about a quarter too high, and absorption near the edge was often only half the measured."}, "notes": ["The onsets share the error of HSE06's gap. In our tests on 25 oxides of early transition metals to which it gave 2 to 4 eV, HSE06 missed the measured gap, mostly an edge of absorption, by 0.4 eV on average, and was usually too wide.", "The remaining notes are on the crystal's structure and ground state.", "The gap in r²SCAN is typically 20 to 30% too narrow, by our tests."], "values": {"refractive_index_at_long_wavelengths": 2.94, "electronic_permittivity": 8.64, "refractive_index_at_589_nm": 3.19, "refractive_index_at_589_nm_by_polarisation": {"at 39° from b": 3.07, "at 38° from a": 3.12, "at 23° from c": 3.36}, "birefringence_at_long_wavelengths": 0.203, "birefringence_at_589_nm": 0.285, "abbe_number": null, "onset_of_direct_absorption_at_1_per_μm_eV": 2.78, "onset_above_band_gap_eV": 0.17, "onset_of_direct_absorption_at_10_per_μm_eV": 2.99, "direct_absorption_at_589_nm_per_μm": 0, "efficiency_of_an_ideal_solar_cell_0.5_μm_thick_by_direct_absorption_percent": 6.9}, "structure": {"cell": {"a": 4.985, "b": 5.209, "c": 10.093, "alpha": 89.81, "beta": 89.99, "gamma": 80.16}, "sites": [["Nb", "1a", 0, 0, 0], ["Nb", "1a", 0.0003, 0.5061, 0.703], ["Nb", "1a", 0.4097, 0.4407, 0.952], ["Nb", "1a", 0.4122, 0.9421, 0.7508], ["Nb", "1a", 0.4166, 0.4317, 0.451], ["Nb", "1a", 0.423, 0.95, 0.2552], ["Nb", "1a", 0.9875, 0.0108, 0.5025], ["Nb", "1a", 0.9906, 0.4995, 0.1972], ["O", "1a", 0.1469, 0.7506, 0.3521], ["O", "1a", 0.6367, 0.574, 0.3148], ["O", "1a", 0.6433, 0.0717, 0.8874], ["O", "1a", 0.644, 0.5725, 0.8162], ["O", "1a", 0.7626, 0.3681, 0.0662], ["O", "1a", 0.7632, 0.3711, 0.5695], ["O", "1a", 0.7638, 0.8701, 0.1359], ["O", "1a", 0.7644, 0.8738, 0.6396], ["N", "1a", 0.1419, 0.2549, 0.3485], ["N", "1a", 0.1487, 0.2478, 0.8497], ["N", "1a", 0.1497, 0.7478, 0.8524], ["N", "1a", 0.2529, 0.6927, 0.098], ["N", "1a", 0.2565, 0.6999, 0.5944], ["N", "1a", 0.2585, 0.1962, 0.1034], ["N", "1a", 0.2581, 0.2001, 0.6057], ["N", "1a", 0.6458, 0.0719, 0.3871]], "relaxed_in": "r²SCAN", "starting_structure": "a calculated one from the Materials Project"}, "ground_state": {"method": "r²SCAN", "program": "dft", "energy_above_hull_meV_per_atom": 25, "magnetic_order": "none"}, "notes_on_the_results": {"notes": ["Every transition is moved up by 0.72 eV, which makes the least direct gap 2.75 eV, as in HSE06. The band gap in HSE06 is 2.61 eV, and without phonons nothing is absorbed between the two.", "The transition across r²SCAN's least direct gap, at Γ, is weak: its Kane energy 2|p|²/m is 0.50 eV, as a mean over polarisations. The first transition at that point whose mean Kane energy is 1 eV or more lies 0.22 eV higher.", "Some polarisation reaches 1 per μm at 2.75 eV, and at 2.92 eV all of them do, a spread of 0.16 eV. The first polarisation lies at 35° from c and the last at 44° from b, 87° apart.", "Up to 10 eV, the mean ε₂, smoothed by 0.1 eV, has peaks of 9.0 at 4.7 eV and 9.6 at 8.5 eV.", "The mean index rises by 0.2607 from 656 to 486 nm, for an Abbe number of 8.4, which doesn't count, since the crystal absorbs at or near those wavelengths.", "Sunlight (AM1.5G) offers 5.0 mA/cm² above the band gap of 2.61 eV, of which a film 500 nm thick on a mirror, with no reflection at its front, absorbs 3.3 by direct transitions. With only the radiative loss of a perfect absorber with that gap, a film's efficiency would be 6.9%.", "The remaining notes are on the crystal's structure and ground state.", "The crystal lies 25 meV per atom above another structure of this formula, a measured one (COD 1525453) in space group P2_1/c."]}, "run_times": {"this_property": ["HSE06 single point with band energies (24 atoms, 40 k-points, bands at 7 k-points): 50 s on 16 vCPUs (AMD EPYC).", "r²SCAN single point with independent-particle optics (24 atoms, 72 k-points, 198 bands, k·p interpolation between the k-points): 52 s on 16 vCPUs (AMD EPYC).", "r²SCAN single point with independent-particle optics (24 atoms, 72 k-points, 1 k-point for the optics, 73 empty bands): 23 s on 16 vCPUs (AMD EPYC).", "Together these used 33 vCPU-minutes."]}}